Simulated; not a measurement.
{"series": "Core levels after adsorption of CO on the bare (100) faces of group IV", "what_changes": "the crystal", "about": "These values are gathered from the members' own records, and the series may have further members that aren't given here. A pair of members is compared in the methods that have both. The methods disagree on it if two put it in opposite orders, each by more than any stated margin, and it's otherwise too close to tell if one is within that margin. Signs are counted likewise. A percentage is null where the mean size is within the margin. Agreement between methods doesn't show that they're right.", "quantities": [{"quantity": "C 1s binding energy from the clean face's vacuum level, in eV", "methods_and_checks": ["Plane-wave PAW DFT in VASP 6.6.1, as the difference of total energies with and without a core hole, corrected on a surface for the hole's periodic images. Each functional takes the same structure, which r²SCAN+rVV10 in our DFT code relaxed, mostly from a learned potential's proposal. Each element's binding energies are tied to one measured line, so the functionals' agreement on their size shows little, and it's their changes between members that test them. The runs have a frozen core, and on our test molecules r²SCAN's 2p shifts of Al, Si, P and S were on average 6 to 7% larger than all-electron PySCF's, by up to 0.6 eV, and some metals' were off by as large a share or more. A small shift whose initial- and final-state parts nearly cancel can be off by a larger one. A member with unlike atoms of an element gives the sort that its note names. Unless the quantity names an element, that atom can be of another element from one member to the next, as the one that binds comes first. Outside metals each face has its own zero, its vacuum level, so a change of binding energy between faces includes that of their potentials, and spectra wouldn't show it as it stands. Members can differ in their site and coverage, and their own records have the known errors."], "members": [{"member": "bare Si(100), with buckled dimers (p(2×2))", "note": "1s of C in CO, bonded to O, and to Si of the surface; its own record has a doubt. Its energy was slow to settle, probably as electrons drifted into a level that the hole pulls down, so every functional's value may include some or all of that transfer.", "r²SCAN": 291.8, "HSE06": 292.36, "PBEsol": 291.65}, {"member": "bare Si₀.₅Ge₀.₅(100), with buckled dimers (p(2×2))", "note": "1s of C in CO, bonded to O, and to Si of the surface; its own record has a doubt. Its energy was slow to settle, probably as electrons drifted into a level that the hole pulls down, so every functional's value may include some or all of that transfer.", "r²SCAN": 291.58, "HSE06": 292.06, "PBEsol": 291.38}, {"member": "bare Ge(100), with buckled dimers (p(2×2))", "note": "1s of C in CO, bonded to O, and to Ge of the surface; its own record has a doubt. Its energy was slow to settle, probably as electrons drifted into a level that the hole pulls down, so every functional's value may include some or all of that transfer.", "r²SCAN": 291.51, "HSE06": 291.99, "PBEsol": 291.4}], "agreement": {"margin": 0.1, "all methods": {"on_each_member's_sign": {"agree": 3, "disagree": 0}, "on_each_pair's_order": {"agree": 2, "disagree": 0, "too_close_to_tell": 1}}, "HSE06 against r²SCAN": {"on_each_member's_sign": {"agree": 3, "disagree": 0}, "on_each_pair's_order": {"agree": 2, "disagree": 0, "too_close_to_tell": 1}, "mean_difference": 0.507, "mean_absolute_difference_as_percent_of_the_mean_size": 0.2, "mean_absolute_difference_in_changes_between_members_as_percent_of_their_mean_size": 27.6}, "PBEsol against r²SCAN": {"on_each_member's_sign": {"agree": 3, "disagree": 0}, "on_each_pair's_order": {"agree": 2, "disagree": 0, "too_close_to_tell": 1}, "mean_difference": -0.153, "mean_absolute_difference_as_percent_of_the_mean_size": 0.1, "mean_absolute_difference_in_changes_between_members_as_percent_of_their_mean_size": 31.0}}}, {"quantity": "shift from free CO's C bonded to O, in eV", "methods_and_checks": ["Plane-wave PAW DFT in VASP 6.6.1, as the difference of total energies with and without a core hole, corrected on a surface for the hole's periodic images. Each functional takes the same structure, which r²SCAN+rVV10 in our DFT code relaxed, mostly from a learned potential's proposal. Each element's binding energies are tied to one measured line, so the functionals' agreement on their size shows little, and it's their changes between members that test them. The runs have a frozen core, and on our test molecules r²SCAN's 2p shifts of Al, Si, P and S were on average 6 to 7% larger than all-electron PySCF's, by up to 0.6 eV, and some metals' were off by as large a share or more. A small shift whose initial- and final-state parts nearly cancel can be off by a larger one. A member with unlike atoms of an element gives the sort that its note names. Unless the quantity names an element, that atom can be of another element from one member to the next, as the one that binds comes first. Outside metals each face has its own zero, its vacuum level, so a change of binding energy between faces includes that of their potentials, and spectra wouldn't show it as it stands. Members can differ in their site and coverage, and their own records have the known errors."], "members": [{"member": "bare Si(100), with buckled dimers (p(2×2))", "note": "1s of C in CO, bonded to O, and to Si of the surface; counted from free CO's C bonded to O; its own record has a doubt. Its energy was slow to settle, probably as electrons drifted into a level that the hole pulls down, so every functional's value may include some or all of that transfer.", "r²SCAN": -4.54, "HSE06": -4.15, "PBEsol": -4.74}, {"member": "bare Si₀.₅Ge₀.₅(100), with buckled dimers (p(2×2))", "note": "1s of C in CO, bonded to O, and to Si of the surface; counted from free CO's C bonded to O; its own record has a doubt. Its energy was slow to settle, probably as electrons drifted into a level that the hole pulls down, so every functional's value may include some or all of that transfer.", "r²SCAN": -4.76, "HSE06": -4.46, "PBEsol": -5.01}, {"member": "bare Ge(100), with buckled dimers (p(2×2))", "note": "1s of C in CO, bonded to O, and to Ge of the surface; counted from free CO's C bonded to O; its own record has a doubt. Its energy was slow to settle, probably as electrons drifted into a level that the hole pulls down, so every functional's value may include some or all of that transfer.", "r²SCAN": -4.83, "HSE06": -4.52, "PBEsol": -4.99}], "agreement": {"margin": 0.1, "all methods": {"on_each_member's_sign": {"agree": 3, "disagree": 0}, "on_each_pair's_order": {"agree": 2, "disagree": 0, "too_close_to_tell": 1}}, "HSE06 against r²SCAN": {"on_each_member's_sign": {"agree": 3, "disagree": 0}, "on_each_pair's_order": {"agree": 2, "disagree": 0, "too_close_to_tell": 1}, "mean_difference": 0.333, "mean_absolute_difference_as_percent_of_the_mean_size": 7.1, "mean_absolute_difference_in_changes_between_members_as_percent_of_their_mean_size": 31.0}, "PBEsol against r²SCAN": {"on_each_member's_sign": {"agree": 3, "disagree": 0}, "on_each_pair's_order": {"agree": 2, "disagree": 0, "too_close_to_tell": 1}, "mean_difference": -0.203, "mean_absolute_difference_as_percent_of_the_mean_size": 4.3, "mean_absolute_difference_in_changes_between_members_as_percent_of_their_mean_size": 31.0}}}, {"quantity": "O 1s binding energy from the clean face's vacuum level, in eV", "methods_and_checks": ["Plane-wave PAW DFT in VASP 6.6.1, as the difference of total energies with and without a core hole, corrected on a surface for the hole's periodic images. Each functional takes the same structure, which r²SCAN+rVV10 in our DFT code relaxed, mostly from a learned potential's proposal. Each element's binding energies are tied to one measured line, so the functionals' agreement on their size shows little, and it's their changes between members that test them. The runs have a frozen core, and on our test molecules r²SCAN's 2p shifts of Al, Si, P and S were on average 6 to 7% larger than all-electron PySCF's, by up to 0.6 eV, and some metals' were off by as large a share or more. A small shift whose initial- and final-state parts nearly cancel can be off by a larger one. A member with unlike atoms of an element gives the sort that its note names. Unless the quantity names an element, that atom can be of another element from one member to the next, as the one that binds comes first. Outside metals each face has its own zero, its vacuum level, so a change of binding energy between faces includes that of their potentials, and spectra wouldn't show it as it stands. Members can differ in their site and coverage, and their own records have the known errors."], "members": [{"member": "bare Si(100), with buckled dimers (p(2×2))", "note": "1s of O in CO, bonded to C; its own record has a doubt. Its energy was slow to settle, probably as electrons drifted into a level that the hole pulls down, so every functional's value may include some or all of that transfer.", "r²SCAN": 538.56, "HSE06": 538.76, "PBEsol": 538.37}, {"member": "bare Si₀.₅Ge₀.₅(100), with buckled dimers (p(2×2))", "note": "1s of O in CO, bonded to C; its own record has a doubt. Its energy was slow to settle, probably as electrons drifted into a level that the hole pulls down, so every functional's value may include some or all of that transfer.", "r²SCAN": 538.28, "HSE06": 538.41, "PBEsol": 538.08}, {"member": "bare Ge(100), with buckled dimers (p(2×2))", "note": "1s of O in CO, bonded to C; its own record has a doubt. Its energy was slow to settle, probably as electrons drifted into a level that the hole pulls down, so every functional's value may include some or all of that transfer.", "r²SCAN": 538.31, "HSE06": 538.43, "PBEsol": 538.14}], "agreement": {"margin": 0.1, "all methods": {"on_each_member's_sign": {"agree": 3, "disagree": 0}, "on_each_pair's_order": {"agree": 2, "disagree": 0, "too_close_to_tell": 1}}, "HSE06 against r²SCAN": {"on_each_member's_sign": {"agree": 3, "disagree": 0}, "on_each_pair's_order": {"agree": 2, "disagree": 0, "too_close_to_tell": 1}, "mean_difference": 0.15, "mean_absolute_difference_as_percent_of_the_mean_size": 0.0, "mean_absolute_difference_in_changes_between_members_as_percent_of_their_mean_size": 28.6}, "PBEsol against r²SCAN": {"on_each_member's_sign": {"agree": 3, "disagree": 0}, "on_each_pair's_order": {"agree": 2, "disagree": 0, "too_close_to_tell": 1}, "mean_difference": -0.187, "mean_absolute_difference_as_percent_of_the_mean_size": 0.0, "mean_absolute_difference_in_changes_between_members_as_percent_of_their_mean_size": 10.7}}}, {"quantity": "shift from free CO's O bonded to C, in eV", "methods_and_checks": ["Plane-wave PAW DFT in VASP 6.6.1, as the difference of total energies with and without a core hole, corrected on a surface for the hole's periodic images. Each functional takes the same structure, which r²SCAN+rVV10 in our DFT code relaxed, mostly from a learned potential's proposal. Each element's binding energies are tied to one measured line, so the functionals' agreement on their size shows little, and it's their changes between members that test them. The runs have a frozen core, and on our test molecules r²SCAN's 2p shifts of Al, Si, P and S were on average 6 to 7% larger than all-electron PySCF's, by up to 0.6 eV, and some metals' were off by as large a share or more. A small shift whose initial- and final-state parts nearly cancel can be off by a larger one. A member with unlike atoms of an element gives the sort that its note names. Unless the quantity names an element, that atom can be of another element from one member to the next, as the one that binds comes first. Outside metals each face has its own zero, its vacuum level, so a change of binding energy between faces includes that of their potentials, and spectra wouldn't show it as it stands. Members can differ in their site and coverage, and their own records have the known errors."], "members": [{"member": "bare Si(100), with buckled dimers (p(2×2))", "note": "1s of O in CO, bonded to C; counted from free CO's O bonded to C; its own record has a doubt. Its energy was slow to settle, probably as electrons drifted into a level that the hole pulls down, so every functional's value may include some or all of that transfer.", "r²SCAN": -4.09, "HSE06": -3.85, "PBEsol": -4.37}, {"member": "bare Si₀.₅Ge₀.₅(100), with buckled dimers (p(2×2))", "note": "1s of O in CO, bonded to C; counted from free CO's O bonded to C; its own record has a doubt. Its energy was slow to settle, probably as electrons drifted into a level that the hole pulls down, so every functional's value may include some or all of that transfer.", "r²SCAN": -4.37, "HSE06": -4.19, "PBEsol": -4.66}, {"member": "bare Ge(100), with buckled dimers (p(2×2))", "note": "1s of O in CO, bonded to C; counted from free CO's O bonded to C; its own record has a doubt. Its energy was slow to settle, probably as electrons drifted into a level that the hole pulls down, so every functional's value may include some or all of that transfer.", "r²SCAN": -4.35, "HSE06": -4.17, "PBEsol": -4.6}], "agreement": {"margin": 0.1, "all methods": {"on_each_member's_sign": {"agree": 3, "disagree": 0}, "on_each_pair's_order": {"agree": 2, "disagree": 0, "too_close_to_tell": 1}}, "HSE06 against r²SCAN": {"on_each_member's_sign": {"agree": 3, "disagree": 0}, "on_each_pair's_order": {"agree": 2, "disagree": 0, "too_close_to_tell": 1}, "mean_difference": 0.2, "mean_absolute_difference_as_percent_of_the_mean_size": 4.7, "mean_absolute_difference_in_changes_between_members_as_percent_of_their_mean_size": 21.4}, "PBEsol against r²SCAN": {"on_each_member's_sign": {"agree": 3, "disagree": 0}, "on_each_pair's_order": {"agree": 2, "disagree": 0, "too_close_to_tell": 1}, "mean_difference": -0.273, "mean_absolute_difference_as_percent_of_the_mean_size": 6.4, "mean_absolute_difference_in_changes_between_members_as_percent_of_their_mean_size": 14.3}}}, {"quantity": "shift from the substrate's own line, of a surface atom that the species has changed, in eV", "methods_and_checks": ["Plane-wave PAW DFT in VASP 6.6.1, as the difference of total energies with and without a core hole, corrected on a surface for the hole's periodic images. Each functional takes the same structure, which r²SCAN+rVV10 in our DFT code relaxed, mostly from a learned potential's proposal. Each element's binding energies are tied to one measured line, so the functionals' agreement on their size shows little, and it's their changes between members that test them. The runs have a frozen core, and on our test molecules r²SCAN's 2p shifts of Al, Si, P and S were on average 6 to 7% larger than all-electron PySCF's, by up to 0.6 eV, and some metals' were off by as large a share or more. A small shift whose initial- and final-state parts nearly cancel can be off by a larger one. A member with unlike atoms of an element gives the sort that its note names. Unless the quantity names an element, that atom can be of another element from one member to the next, as the one that binds comes first. Outside metals each face has its own zero, its vacuum level, so a change of binding energy between faces includes that of their potentials, and spectra wouldn't show it as it stands. Members can differ in their site and coverage, and their own records have the known errors."], "members": [{"member": "bare Si(100), with buckled dimers (p(2×2))", "note": "2p3/2 of surface Si bonded to 3 Si, and to C of the species", "r²SCAN": 0.85, "HSE06": 0.85, "PBEsol": 0.77}, {"member": "bare Si₀.₅Ge₀.₅(100), with buckled dimers (p(2×2))", "note": "2p3/2 of surface Si bonded to Si and 2 Ge, and to C of the species", "r²SCAN": 0.65, "HSE06": 0.67, "PBEsol": 0.6}, {"member": "bare Ge(100), with buckled dimers (p(2×2))", "note": "3d5/2 of surface Ge bonded to 3 Ge, and to C of the species", "r²SCAN": 0.52, "HSE06": 0.54, "PBEsol": 0.47}], "agreement": {"margin": 0.1, "all methods": {"on_each_member's_sign": {"agree": 3, "disagree": 0}, "on_each_pair's_order": {"agree": 3, "disagree": 0}}, "HSE06 against r²SCAN": {"on_each_member's_sign": {"agree": 3, "disagree": 0}, "on_each_pair's_order": {"agree": 3, "disagree": 0}, "mean_difference": 0.0133, "mean_absolute_difference_as_percent_of_the_mean_size": 2.0, "mean_absolute_difference_in_changes_between_members_as_percent_of_their_mean_size": 6.1}, "PBEsol against r²SCAN": {"on_each_member's_sign": {"agree": 3, "disagree": 0}, "on_each_pair's_order": {"agree": 3, "disagree": 0}, "mean_difference": -0.06, "mean_absolute_difference_as_percent_of_the_mean_size": 8.9, "mean_absolute_difference_in_changes_between_members_as_percent_of_their_mean_size": 9.1}}}]}